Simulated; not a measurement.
{"formula": "La4Ga2O9", "space_group": "P2_1/c", "property": "electronic permittivity and Born charges", "method": {"name": "HSE06 perturbation theory, with the ions held, on the structure from r²SCAN", "program": "dft", "known_error": "In our tests of HSE06 on 19 crystals without moments, the electronic permittivity was typically 2% from the measured one, and at worst 35% too low."}, "notes": ["The indices and the reflectance, at normal incidence, hold well below the gap and above the vibrations, and the polarisability is by Clausius and Mossotti's relation. A single permittivity is a mean over directions, and the single index and the reflectance follow from the mean electronic permittivity. The principal indices are listed lowest first, and the birefringence is their spread.", "Tensors have x along a and y in the plane of a and b, and a Born tensor is that of the atom at its site's listed position, with a row for each direction of the field. An element's sites are numbered in the structure's order.", "The structure's stability wasn't tested in HSE06.", "The remaining notes are on the crystal's structure and ground state.", "The gap in r²SCAN is typically 20 to 30% too narrow, by our tests."], "structure": {"cell": {"a": 7.985, "b": 11.212, "c": 11.615, "beta": 109.49}, "sites": [["La", "4e", 0.0222, 0.0982, 0.2867], ["La", "4e", 0.1665, 0.6233, 0.5734], ["La", "4e", 0.336, 0.1242, 0.915], ["La", "4e", 0.4745, 0.5847, 0.1915], ["Ga", "4e", 0.1537, 0.1894, 0.6185], ["Ga", "4e", 0.2787, 0.6922, 0.8704], ["O", "4e", 0.0707, 0.0094, 0.8992], ["O", "4e", 0.0659, 0.7479, 0.883], ["O", "4e", 0.1369, 0.2281, 0.4626], ["O", "4e", 0.2039, 0.037, 0.6776], ["O", "4e", 0.2675, 0.7194, 0.2333], ["O", "4e", 0.2769, 0.5365, 0.8237], ["O", "4e", 0.285, 0.2182, 0.2487], ["O", "4e", 0.4246, 0.0017, 0.105], ["O", "4e", 0.4234, 0.7329, 0.0222]], "relaxed_in": "r²SCAN", "starting_structure": "a measured one from the Crystallography Open Database"}, "values": {"electronic_permittivity": 3.51, "refractive_index": 1.87, "principal_refractive_indices": [1.864, 1.878, 1.882], "birefringence": 0.018, "reflectance_below_the_gap": 0.093, "electronic_polarisability_Å3_per_formula_unit": 26.7, "electronic_permittivity_tensor": [[3.52, 0, 0.02], [0, 3.54, 0], [0.02, 0, 3.48]], "born_charges_e": [{"site": "La1", "mean": 3.95, "tensor": [[3.87, -0.02, 0.03], [-0.01, 4.11, 0.52], [0.1, 0.65, 3.85]]}, {"site": "La2", "mean": 3.89, "tensor": [[3.95, 0.07, 0.05], [0.07, 3.87, 0.26], [0.05, 0.27, 3.84]]}, {"site": "La3", "mean": 3.93, "tensor": [[4.4, 0.09, 0.03], [0.08, 4.0, -0.37], [0.04, -0.32, 3.39]]}, {"site": "La4", "mean": 4.06, "tensor": [[4.59, 0.02, 0.06], [0.04, 4.07, -0.65], [-0.01, -0.73, 3.51]]}, {"site": "Ga1", "mean": 2.71, "tensor": [[2.3, -0.22, 0.04], [-0.27, 2.75, -0.22], [-0.02, -0.35, 3.08]]}, {"site": "Ga2", "mean": 2.69, "tensor": [[2.31, -0.22, -0.01], [-0.27, 2.76, 0.29], [0.04, 0.33, 3.01]]}, {"site": "O1", "mean": -2.6, "tensor": [[-2.72, 0.08, 0.03], [0.03, -2.43, -0.15], [0.03, -0.14, -2.64]]}, {"site": "O2", "mean": -2.2, "tensor": [[-2.6, -0.01, 0.02], [0, -1.9, -0.1], [0, -0.16, -2.09]]}, {"site": "O3", "mean": -2.32, "tensor": [[-2.01, -0.3, 0.34], [-0.25, -2.16, -0.19], [0.21, -0.2, -2.79]]}, {"site": "O4", "mean": -2.26, "tensor": [[-2.27, 0.04, 0], [0.1, -2.71, 0.27], [0, 0.27, -1.81]]}, {"site": "O5", "mean": -2.36, "tensor": [[-2.35, 0.41, 0.31], [0.28, -2.54, 0.07], [0.18, 0.18, -2.2]]}, {"site": "O6", "mean": -2.28, "tensor": [[-2.31, 0.05, -0.05], [0.12, -2.79, -0.3], [-0.03, -0.31, -1.75]]}, {"site": "O7", "mean": -2.34, "tensor": [[-2.36, 0.48, -0.38], [0.38, -2.52, 0.12], [-0.23, -0.03, -2.14]]}, {"site": "O8", "mean": -2.57, "tensor": [[-2.68, -0.06, -0.04], [-0.01, -2.31, -0.19], [-0.06, -0.12, -2.71]]}, {"site": "O9", "mean": -2.29, "tensor": [[-2.11, -0.34, -0.43], [-0.29, -2.21, -0.05], [-0.31, 0.05, -2.56]]}]}, "ground_state": {"method": "r²SCAN", "program": "dft", "energy_above_hull_meV_per_atom": 0, "magnetic_order": "none"}, "run_times": {"this_property": ["HSE06 single point (60 atoms, 4 k-points): 43 s on 16 vCPUs (AMD EPYC).", "HSE06 DFPT permittivity and Born charges with their ground state (60 atoms, 4 k-points, further k-points of its own for the field's response): 3.8 min on 32 vCPUs (AMD EPYC).", "Together these used 2.2 vCPU-hours."]}}